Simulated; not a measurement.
{"formula": "Rh3P2", "space_group": "P-4m2", "property": "relaxed structure and formation energy", "method": {"name": "r²SCAN", "program": "dft", "known_error": "On compounds other than oxides and halides in our tests, it missed measured formation enthalpies by 0.06 eV per atom and volumes by 1.6% on average. Its competing phases and elements may have used one too. Put on one zero, their energies agreed within 0.13 meV per atom in nine of ten, but about one magnetic run in fifty ended in another state."}, "notes": ["A learned potential took the relaxation's first steps, and DFT finished it. No distortion of lower symmetry was looked for, except any that an order of spins or orbitals brings, so the crystal may be unstable against one.", "The hull is built from a list of measured and predicted phases of these elements, in the same method. Most of those were relaxed by a learned potential and then loosely by DFT, which in a few left the potential's cell as it was.", "In our tests the cohesive energies of 22 transition metals missed by 0.4 eV per atom on average, and a compound carries its elements' errors in proportion.", "The states at the Fermi level are averaged over about 0.1 eV.", "A label such as Rh1 counts that element's sites, in the structure's order.", "The formation energy is relative to fcc Rh and black P (measured enthalpies usually start from red P or else from white P, which lies higher).", "Our list of phases has no other structure of this formula, so none was compared."], "structure": {"cell": {"a": 3.344, "c": 6.207}, "sites": [["Rh", "1a", 0, 0, 0], ["Rh", "2g", 0, 0.5, 0.3683], ["P", "2g", 0, 0.5, 0.7442]], "relaxed_in": "r²SCAN", "before_relaxation": {"source": "a calculated one from the Materials Project", "space_group": "P-4m2", "cell": {"a": 3.348, "c": 6.203}, "sites": [["Rh", "1a", 0, 0, 0], ["Rh", "2g", 0, 0.5, 0.3684], ["P", "2g", 0, 0.5, 0.744]]}}, "values": {"formation_energy_eV_per_atom": -0.757, "energy_above_hull_meV_per_atom": 67, "cohesive_energy_eV_per_atom": 5.38, "band_gap_eV": 0.0, "states_at_fermi_level_per_eV_per_atom": 0.44, "unenhanced_sommerfeld_coefficient_mJ_per_K2_per_mol_of_atoms": 1.04, "density_g_per_cm3": 8.87, "volume_Å3_per_atom": 13.88, "magnetic_order": "none", "dimensions_of_bonding": 3, "is_polar": false, "nearest_neighbours_Å": {"Rh–P": 2.31}, "neighbours": {"Rh1": "4 P at 2.31 Å and 4 Rh at 2.83 Å [RhP₄ tetrahedron, angles 93 to 118°]", "Rh2": "5 P (1 at 2.33 and 4 at 2.47 Å) and 6 Rh (2 at 2.83 and 4 at 2.88 Å)", "P": "7 Rh (2 at 2.31, 1 at 2.33 and 4 at 2.47 Å)"}, "lowest_mixture_of_other_formulas": [{"formula": "Rh2P", "space_group": "Fm-3m", "share_of_atoms": 0.8, "formation_energy_eV_per_atom": -0.844, "structure_is_from": "the Materials Project"}, {"formula": "RhP2", "space_group": "P2_1/c", "share_of_atoms": 0.2, "formation_energy_eV_per_atom": -0.741, "structure_is_from": "the Materials Project"}], "energy_above_that_mixture_meV_per_atom": 67}, "notes_on_the_results": {"notes": ["Through its 4 P, Rh1 shares edges with 4 Rh, and corners with 16 Rh (Rh–P–Rh 93 to 134°). Through its 5 P, Rh2 shares edges with 10 Rh, and corners with 10 Rh (Rh–P–Rh 133 to 147°).", "The relaxed crystal is itself among the listed phases, one from the Materials Project, and the Materials Project or the COD lists a sample in its space group.", "No lower state came from starting with parallel spins."]}, "run_times": {"relaxation_and_ground_state": ["r²SCAN single point, 5 runs (5 atoms): from 4 s (486 k-points, light settings) to 10 s (128 k-points, spin-polarised) on 4 vCPUs, summing to 38 s.", "r²SCAN relaxation (5 atoms, 512 k-points, 4 steps): 14 s on 4 vCPUs (Intel Xeon).", "r²SCAN single point with band energies (5 atoms, 648 k-points, bands at 277 k-points): 13 s on 4 vCPUs (Intel Xeon).", "Together these used 4.3 vCPU-minutes."]}}